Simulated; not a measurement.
{"formula": "EuZn2Ge2", "space_group": "P4/nmm", "property": "shifts of the vibrations at Γ with pressure", "method": {"name": "harmonic modes at Γ, from force constants by displacements in r²SCAN, in cells with 2% less and more volume, with the shape and atoms relaxed, in the same magnetic order", "program": "The DFT code, with our own scripts for the modes and their slopes", "known_error": "In our only test on a metal, Sb, the slope was nearly twice the measured one, while in 14 insulators without moments, half of 62 measured slopes, all under 10 cm⁻¹ per GPa, were met within 0.4."}, "notes": ["A Grüneisen parameter is −d ln ν/d ln V, and a slope is that times the frequency over the bulk modulus, both at zero pressure and 0 K.", "Under 50 cm⁻¹ neither a Grüneisen parameter nor a slope counts as a value, since a small error in the forces can change them much.", "In our tests, two codes' Grüneisen parameters differed by up to 0.15 for lines above 170 cm⁻¹, and mostly by up to 0.4 for those from 90 to 150, and none under 90 was compared. For a line near 90 cm⁻¹ that pressure softens fast, they were −5.9 and −4.4.", "In our tests on 20 non-magnetic metals in r²SCAN, 1.5 times the k-points along each axis changed the highest line's Grüneisen parameter by 3% or less in 18, and by 10 and 14% in the other two.", "The k-points can move a metal's low modes far: in our tests a denser mesh raised one by half in one metal, and made a large imaginary one real in another.", "The remaining notes are on the crystal's structure and ground state.", "r²SCAN puts Eu's filled 4f levels too high, which narrows the gap of a compound of divalent Eu or closes it, and its volume can be 5% too small.", "r²SCAN can choose the wrong magnetic order in a metal."], "caution": "Some of these results are doubtful; see the notes after them.", "structure": {"origin_choice": 2, "cell": {"a": 4.313, "c": 10.484}, "sites": [["Eu", "2c", 0.25, 0.25, 0.2502], ["Zn", "2a", 0.75, 0.25, 0], ["Zn", "2c", 0.25, 0.25, 0.6328], ["Ge", "2b", 0.75, 0.25, 0.5], ["Ge", "2c", 0.25, 0.25, 0.8649]], "relaxed_in": "r²SCAN", "starting_structure": "a calculated one from the Materials Project"}, "values": {"highest_mode_slope_cm-1_per_GPa": 6.0, "highest_mode_gruneisen_parameter": 1.74, "least_gruneisen_parameter_of_modes_from_50_cm-1": 1.3, "modes": [{"frequency_cm-1": 32, "symmetry": "Eg", "allowed_in": "Raman", "gruneisen_parameter": null, "slope_cm-1_per_GPa": null, "kinetic_energy_and_motion": "Ge 59%, Zn 35%"}, {"frequency_cm-1": 56, "symmetry": "Eg", "allowed_in": "Raman", "gruneisen_parameter": 1.5, "slope_cm-1_per_GPa": 1.2, "kinetic_energy_and_motion": "Zn 43%, Eu 35%, Ge 22%"}, {"frequency_cm-1": 69, "symmetry": "Eu", "allowed_in": "infrared", "gruneisen_parameter": 1.3, "slope_cm-1_per_GPa": 1.3, "kinetic_energy_and_motion": "Zn 53%, Ge 47%"}, {"frequency_cm-1": 77, "symmetry": "A1g", "allowed_in": "Raman", "gruneisen_parameter": 2.2, "slope_cm-1_per_GPa": 2.4, "kinetic_energy_and_motion": "Eu 99%"}, {"frequency_cm-1": 84, "symmetry": "A2u", "allowed_in": "infrared", "gruneisen_parameter": 2.3, "slope_cm-1_per_GPa": 2.7, "kinetic_energy_and_motion": "Eu 62%, Ge 21%, Zn 17%"}, {"frequency_cm-1": 87, "symmetry": "Eg", "allowed_in": "Raman", "gruneisen_parameter": 1.7, "slope_cm-1_per_GPa": 2.1, "kinetic_energy_and_motion": "Eu 56%, Ge 24%, Zn 20%"}, {"frequency_cm-1": 95, "symmetry": "Eu", "allowed_in": "infrared", "gruneisen_parameter": 2.2, "slope_cm-1_per_GPa": 2.9, "kinetic_energy_and_motion": "Eu 63%, Ge 21%, Zn 16%"}, {"frequency_cm-1": 130, "symmetry": "B1g", "allowed_in": "Raman", "gruneisen_parameter": 1.8, "slope_cm-1_per_GPa": 3.4, "kinetic_energy_and_motion": "Zn 100%"}, {"frequency_cm-1": 134, "symmetry": "A2u", "allowed_in": "infrared", "gruneisen_parameter": 1.5, "slope_cm-1_per_GPa": 2.9, "kinetic_energy_and_motion": "Zn 53%, Ge 47%"}, {"frequency_cm-1": 151, "symmetry": "A1g", "allowed_in": "Raman", "gruneisen_parameter": 1.4, "slope_cm-1_per_GPa": 3.1, "kinetic_energy_and_motion": "Zn 57%, Ge 42%"}, {"frequency_cm-1": 160, "symmetry": "B1g", "allowed_in": "Raman", "gruneisen_parameter": 1.3, "slope_cm-1_per_GPa": 2.9, "kinetic_energy_and_motion": "Ge 100%"}, {"frequency_cm-1": 164, "symmetry": "Eu", "allowed_in": "infrared", "gruneisen_parameter": 1.8, "slope_cm-1_per_GPa": 4.1, "kinetic_energy_and_motion": "Ge 52%, Zn 48%; stretches Zn–Ge"}, {"frequency_cm-1": 166, "symmetry": "Eu", "allowed_in": "infrared", "gruneisen_parameter": 1.9, "slope_cm-1_per_GPa": 4.4, "kinetic_energy_and_motion": "Zn 52%, Ge 47%; stretches Zn–Ge"}, {"frequency_cm-1": 180, "symmetry": "Eg", "allowed_in": "Raman", "gruneisen_parameter": 2.12, "slope_cm-1_per_GPa": 5.5, "kinetic_energy_and_motion": "Zn 59%, Ge 40%; stretches Zn–Ge"}, {"frequency_cm-1": 190, "symmetry": "Eg", "allowed_in": "Raman", "gruneisen_parameter": 1.98, "slope_cm-1_per_GPa": 5.3, "kinetic_energy_and_motion": "Ge 55%, Zn 43%; stretches Zn–Ge"}, {"frequency_cm-1": 194, "symmetry": "A2u", "allowed_in": "infrared", "gruneisen_parameter": 1.34, "slope_cm-1_per_GPa": 3.7, "kinetic_energy_and_motion": "Ge 51%, Zn 48%; stretches Zn–Ge"}, {"frequency_cm-1": 237, "symmetry": "A2u", "allowed_in": "infrared", "gruneisen_parameter": 1.83, "slope_cm-1_per_GPa": 6.2, "kinetic_energy_and_motion": "Zn 53%, Ge 47%; stretches Zn–Ge"}, {"frequency_cm-1": 243, "symmetry": "A1g", "allowed_in": "Raman", "gruneisen_parameter": 1.74, "slope_cm-1_per_GPa": 6.0, "kinetic_energy_and_motion": "Ge 58%, Zn 42%; stretches Zn–Ge"}], "bulk_modulus_GPa": 70, "percent_change_of_axes_for_1_percent_of_volume": {"a": 0.35, "c": 0.3}}, "ground_state": {"method": "r²SCAN", "program": "dft", "energy_above_hull_meV_per_atom": 0, "magnetic_order": "antiferromagnetic", "kind_of_order_is_decided_in_this_method": false}, "notes_on_the_results": {"notes": ["If it's really a metal, free electrons largely hide the infrared lines.", "A separate calculation of its harmonic spectrum, by frozen waves, found no imaginary mode at its own wavevectors.", "The remaining notes are on the crystal's structure and ground state.", "The magnetic order is undecided, since the lowest states are too close to rank with confidence."]}, "run_times": {"this_property": ["r²SCAN relaxation in a fixed cell, 7 runs (20 atoms, 256 k-points, spin-polarised): from 51 s (2 steps) to 2.9 min (4 steps) on 16 vCPUs (AMD EPYC), summing to 9.5 min.", "r²SCAN finite-difference Γ-point phonons with their ground state, 3 runs (20 atoms, 256 k-points, spin-polarised): 41 to 60 min each on 16 vCPUs (Intel Xeon), summing to 2.6 h.", "Together these used 44 vCPU-hours."]}}